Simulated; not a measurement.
{"formula": "CaMg3Au", "space_group": "P2_1/m", "property": "electric field gradients and quadrupole couplings", "method": {"name": "r²SCAN", "program": "dft", "known_error": "These runs use's own PAW data, which differ from the ground state's."}, "notes": ["The gradients are for atoms at rest. Vzz is the tensor's principal value of largest size. A coupling is the size of eQVzz/h, for the isotope's tabulated quadrupole moment Q (Stone, IAEA, INDC(NDS)-0833, 2021). A site's number counts its element's sites in the structure's order.", "Spin–orbit coupling is left out, which can move the gradients at and beside Au. In our tests it moved some heavy elements' by next to nothing, and Bi's in Bi₂Se₃ by over half."], "caution": "Some of these results are doubtful; see the notes after them.", "values": {"sites": {"Ca": {"Vzz_1e21_V_per_m2": -1.83, "asymmetry": 0.82, "isotope": "43Ca", "quadrupole_coupling_size_MHz": 1.81, "highest_NQR_line_MHz": 0.36}, "Mg1": {"Vzz_1e21_V_per_m2": -1.45, "asymmetry": 0.16, "isotope": "25Mg", "quadrupole_coupling_size_MHz": 6.95, "highest_NQR_line_MHz": 2.08}, "Mg2": {"Vzz_1e21_V_per_m2": 0.74, "asymmetry": 0.35, "isotope": "25Mg", "quadrupole_coupling_size_MHz": 3.55, "highest_NQR_line_MHz": 1.04}, "Au": {"Vzz_1e21_V_per_m2": -18.9, "asymmetry": 0.45, "Vzz_axis": "at 30° to its shortest bond (to Mg)", "isotope": "197Au", "quadrupole_coupling_size_MHz": 251, "highest_NQR_line_MHz": 129}}}, "structure": {"cell": {"a": 5.714, "b": 5.963, "c": 7.478, "beta": 110.45}, "sites": [["Ca", "2e", 0.0932, 0.25, 0.3843], ["Mg", "2e", 0.0411, 0.25, 0.8919], ["Mg", "4f", 0.4919, 0.5016, 0.2033], ["Au", "2e", 0.6715, 0.25, 0.5396]], "relaxed_in": "r²SCAN", "starting_structure": "a calculated one from the Alexandria database"}, "ground_state": {"method": "r²SCAN", "program": "dft", "energy_above_hull_meV_per_atom": 50, "magnetic_order": "none"}, "notes_on_the_results": {"notes": ["By Löwdin's projections in the DFT code, Au's d orbitals hold 9.77 electrons, and dxy + dx²−y² − (dxz + dyz)/2 − dz² is 0.00, with z along the axis of Vzz. These counts move charge from anions to cations, so they compare only between sites with like neighbours, and to about 0.03 electron. A positive imbalance makes Vzz more positive, but uneven p orbitals, which aren't counted, often outweigh it.", "The gradient at Au is less sure than the known error says. Those of linear gold(I) were 11 to 38% too small, and those of square-planar gold(III) up to 1.9 mm/s off, most of all where the measured one is near zero.", "At Ca, Mg1 and Mg2, a coarser mesh of k-points may change the gradient by up to a quarter, or by 0.04 × 10²¹ V/m² where it is small.", "Where the asymmetry is near 1, Vzz's sign and axis say little."]}, "run_times": {"this_property": ["r²SCAN single point with electric field gradients (10 atoms, 1,680 k-points): 49 s on 16 vCPUs (Intel Xeon).", "r²SCAN single point with electric field gradients on a coarser k-mesh as a check (10 atoms, 756 k-points): 2.3 min on 4 vCPUs (Intel Xeon).", "r²SCAN single point (10 atoms, 392 k-points): 15 s on 16 vCPUs (AMD EPYC).", "Together these used 26 vCPU-minutes."]}}